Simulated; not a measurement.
{"formula": "Mg2Cd2Te3Se", "space_group": "C2", "property": "point defect", "of": {"defect": "Te on Se's site"}, "method": {"name": "HSE06 supercell at one k-point, with the atoms held where r²SCAN+rVV10 left them after a search in PBEsol, and corrected for its size", "program": "VASP 6.6.1, with our DFT code for the band gap and the permittivities, and pydefect 0.10.1 for the correction"}, "notes": ["Charges from +2 to −2 were calculated, in a supercell of 48 atoms whose images lie 11.9 Å apart. There, at one mean-value k-point, away from Γ, VASP relaxed 16 defect structures with PBEsol, and then, with r²SCAN+rVV10, the best at each charge that the defect held. A relaxation stops, often at its first step in the second functional, once it is predicted to gain under 4 meV more in the first or 8 meV in the second, and that gain is counted. One that runs out of steps may have up to 50 meV left. The size correction (after Kumagai and Oba) uses a static permittivity of 8.5 to 8.6 by axis.", "An electron that might trap itself beside it wasn't sought. Only the nearest neighbours are listed, so longer bonds may be left out.", "The remaining notes are on the crystal's structure and ground state.", "The gap in r²SCAN+rVV10 is typically 20 to 30% too narrow, by our tests.", "With spin–orbit coupling a gap in r²SCAN+rVV10 is usually too narrow, so it needn't be nearer the real one than the gap without."], "values": {"host_band_gap_eV": 2.32, "stable_charges": [0], "transition_levels": []}, "structure": {"cell": {"a": 14.217, "b": 6.359, "c": 6.354, "beta": 116.51}, "sites": [["Mg", "4c", 0.1182, 0, 0.3837], ["Cd", "4c", 0.1219, 0.5252, 0.8632], ["Te", "2a", 0, 0.2572, 0], ["Te", "4c", 0.2498, 0.2652, 0.7406], ["Se", "2b", 0, 0.77, 0.5]], "relaxed_in": "r²SCAN+rVV10", "starting_structure": "a calculated one from the Open Quantum Materials Database"}, "ground_state": {"method": "r²SCAN+rVV10", "program": "our DFT code", "energy_above_hull_meV_per_atom": 42, "magnetic_order": "none"}, "notes_on_the_results": {"notes": ["VASP then ran HSE06 on one of the defect's structures and on the perfect cell, with the atoms held. Those are the states that were stable in r²SCAN or might become so, and the hybrid hasn't tested any other charge. The valence-band top is the perfect cell's highest level, moved by r²SCAN's step from its k-point to the true top, and the gap of 2.3 eV is HSE06's by our DFT code. These values leave out spin–orbit coupling, which narrows the ground state's gap by 0.20 eV.", "The defect is neutral at every Fermi level, with no level found in the gap. No positive state was found to be stable in the gap. No negative state was found to be stable in the gap.", "Counting from the valence-band top, the study from r²SCAN+rVV10's energies, in the same gap, has no level in the gap.", "At a charge of 0, it has 2 Mg at 2.75 Å and 2 Cd at 2.81 Å, where Se had 2 Mg at 2.57 Å and 2 Cd at 2.68 Å."], "on_the_method": {"known_error": "This sort of defect wasn't checked systematically, but donors' levels deeper than 0.1 eV were 0.3 eV from measured ones on average, and anion vacancies' 0.5 eV."}}, "run_times": {"this_property": ["Our DFT code, r²SCAN single point, 2 runs (8 atoms): 16 s (32 k-points) and 25 s (147 k-points) on 4 vCPUs (Intel Xeon).", "Our DFT code, r²SCAN single point with band energies, 2 runs (8 atoms, 32 k-points): 8 s (bands at 5 k-points) and 28 s (bands at 85 k-points) on 4 vCPUs (Intel Xeon 6975P-C).", "Our DFT code, HSE06 single point (8 atoms, 32 k-points): 58 s on 16 vCPUs (AMD EPYC).", "Our DFT code, r²SCAN single point with band energies (8 atoms, 75 k-points, bands at 4 k-points): 17 s on 4 vCPUs (AMD EPYC).", "Our DFT code, r²SCAN DFPT Γ-point phonons, permittivity and Born charges with their ground state (8 atoms, 60 k-points, 6×6×6 k-mesh for the density and further k-points of its own for the field's response): 1.8 min on 16 vCPUs (AMD EPYC).", "pydefect, finite-size charge corrections, 15 runs: 2 to 3 s each on 4 vCPUs (AMD EPYC), summing to 43 s.", "Its runs, timed or not, include those on the perfect crystal, and the semilocal search for the defect's structures."]}}